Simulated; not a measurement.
{"formula": "CoRhIrPt", "space_group": "P4mm", "property": "magnetic ground state among collinear orders", "method": {"name": "r²SCAN", "program": "dft", "known_error": "On metals of V to Ni other than oxides and halides in our tests, it told rightly whether a magnet has a net moment or is an antiferromagnet in 82 of 96, made strong magnets' net moments 14% too large on average, and gave moments to 13 of 22 that have no magnetic order. Its competing phases and elements may have used any of our builds. Put on one zero, their energies agreed within 0.13 meV per atom in nine of ten, but about one magnetic run in fifty ended in another state."}, "notes": ["The moments are spins alone, and a site's is that within a sphere whose radius is about 0.4 of its atom's shortest bond.", "The values with spin–orbit coupling rest on a further run, with no atom moved and the spins started along c. All the others leave it out.", "r²SCAN puts the magnetic metals Cr, Fe and Co too low in energy beside many of their compounds, so one that has been made can seem unstable, most of all where that element is among its competing phases.", "Plain r²SCAN's moments in the antiferromagnetic metals that we tested were about right where the measured ones are large, but 1 to 2 μB too high where those are about 2 μB or less. Plain r²SCAN also gives moments, small or large, to many metals that have no magnetic order."], "caution": "Some of these results are doubtful; see the notes after them.", "values": {"magnetic_order": "antiferromagnetic", "kind_of_order_is_decided_in_this_method": true, "net_moment_μB_per_formula_unit": 0.0, "site_moments_μB": {"Co": [2.07, -2.07], "Rh": [0.43, -0.43], "Ir": [0.17, -0.17], "Pt": [0.33, -0.33]}, "with_spin_orbit": {"sizes_of_spin_moments_μB": {"Co": 2.04, "Rh": 0.4, "Ir": 0.18, "Pt": 0.33}}, "without_it_on_the_same_k_points": {"sizes_of_spin_moments_μB": {"Co": 2.08, "Rh": 0.47, "Ir": 0.19, "Pt": 0.35}}, "list_of_orders": [{"order": "the ground state's order (spins opposed in none of the Co–Co pairs at 2.69 Å and all at 7.49 Å)", "energy_meV_per_magnetic_atom": -6.9}, {"order": "spins opposed in none of the Co–Co pairs at 2.69 Å and half at 7.49 Å", "energy_meV_per_magnetic_atom": -3.4}, {"order": "parallel spins", "energy_meV_per_magnetic_atom": 0}, {"order": "spins opposed in 1/4 of the Co–Co pairs at 2.69 Å and none at 7.49 Å", "energy_meV_per_magnetic_atom": 55}, {"order": "spins opposed in all of the Co–Co pairs at 2.69 Å and none at 7.49 Å", "energy_meV_per_magnetic_atom": 131}]}, "structure": {"cell": {"a": 2.693, "c": 7.506}, "sites": [["Co", "1a", 0, 0, 0], ["Rh", "1a", 0, 0, 0.4849], ["Ir", "1b", 0.5, 0.5, 0.235], ["Pt", "1b", 0.5, 0.5, 0.756]], "relaxed_in": "r²SCAN", "starting_structure": "a calculated one from the Alexandria database"}, "ground_state": {"method": "r²SCAN", "program": "dft", "energy_above_hull_meV_per_atom": 51}, "notes_on_the_results": {"notes": ["By their coarse meshes of k-points, the list's energies can be several meV off.", "Spins are parallel out to 6.02 Å, and opposed in all of the Co–Co pairs at 7.51 Å and in none at 7.62 Å. The spins form alternating (001) layers, 7.5 Å apart.", "This is the lowest state found from 12 collinear starts. The list's distances and energies, per Co, are from rougher runs with fewer k-points, on the structure relaxed from parallel spins. With the two compared states relaxed and with the full k-points, this state lies 11.6 meV per Co below parallel spins. The list leaves out further states, from +80 up."]}}